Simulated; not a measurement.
{"formula": "SrIrAs2", "space_group": "R-3m", "property": "Bader charges", "method": {"name": "r²SCAN, with Bader's analysis of the density", "program": "our DFT code", "known_error": "In our tests on over 100 crystals, our DFT code's and VASP's mean charges of an element differed by 0.01 e in the median, and by about 0.3 e at most, in perchlorates, where our DFT code's match a calculation with all the electrons."}, "notes": ["A Bader charge is not an oxidation state: in a salt it's usually smaller, and in an alloy it also counts how the atoms share the space.", "Our own script averages the atoms' charges, and gives any maximum of the density on a bond between two like atoms of a non-metal or metalloid to those atoms.", "Electrons between the atoms, as in an electride, count as an atom's unless the density has a maximum there.", "The values leave out spin–orbit coupling."], "structure": {"cell": {"a": 4.104, "c": 17.393}, "sites": [["Sr", "3a", 0, 0, 0], ["Ir", "3b", 0, 0, 0.5], ["As", "6c", 0, 0, 0.2207]], "relaxed_in": "r²SCAN", "starting_structure": "a calculated one from the Alexandria database"}, "values": {"mean_charges_e": {"Sr": 1.39, "Ir": -0.5, "As": -0.44}, "mean_basin_volumes_Å3": {"Sr": 18.5, "Ir": 21.8, "As": 22.2}}, "ground_state": {"method": "r²SCAN", "program": "our DFT code", "energy_above_hull_meV_per_atom": 99, "magnetic_order": "none"}, "notes_on_the_results": {"notes": ["The remaining notes are on the crystal's structure and ground state.", "Another structure of this formula, one from Alexandria in space group Cmcm, lies 45 meV per atom below the crystal."]}, "run_times": {"this_property": ["Our DFT code, r²SCAN single point with Bader charges (4 atoms, 2,560 k-points): 10 s on 4 vCPUs (AMD EPYC)."]}}